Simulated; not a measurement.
{"formula": "CaSnSiO5", "space_group": "C2/c", "property": "the elastic constants, and the bulk, shear and Young's moduli, in a hybrid", "method": {"name": "small strains in a hybrid, starting from the crystal as relaxed in r²SCANh", "program": "dft", "run_in": "r²SCANh", "in_general": "The crystal is strained slightly along each independent direction, in the hybrid that relaxed it and its own magnetic order. Each cell's atoms are relaxed on a coarse k-mesh, and r²SCAN's change of stress on a fine one corrects for that, except in a magnetic or correlated insulator, or where a strain nearly closes r²SCAN's gap. The moduli are Hill's means at 0 K. The DFT code relaxes the crystal and each strained cell's atoms, and gives the stresses. Our own scripts combine them and fit the constants."}, "structure": {"cell": {"a": 6.681, "b": 8.879, "c": 7.159, "beta": 113.5}, "sites": [["Ca", "4e", 0, 0.3366, 0.25], ["Sn", "4a", 0, 0, 0], ["Si", "4e", 0, 0.6812, 0.25], ["O", "4e", 0, 0.0869, 0.25], ["O", "8f", 0.1086, 0.213, 0.6277], ["O", "8f", 0.1755, 0.4334, 0.9118]], "relaxed_in": "r²SCANh", "starting_structure": "a measured one from the Crystallography Open Database"}, "values": {"bulk_modulus_in_GPa": null, "shear_modulus_in_GPa": null, "Young's_modulus_in_GPa": null}, "notes_on_the_results": {"notes": ["There are no elastic constants in r²SCANh. The strained cells are first relaxed in r²SCAN, from r²SCANh's structure. There a strain of about 1% moves atoms by up to 0.19 Å, too far for the stresses to be taken as linear in it. So in that functional, and at that lattice, the crystal is very soft along that motion, or unstable. Atoms of the site Ca move furthest, one of them roughly along c, under the strain ε₅ = −1.5%, ε₆ = +1.5% (x along a and y in the plane of a and b)."]}, "run_times": {"this_calculation": ["r²SCAN relaxation in a fixed cell for the elastic constants, 9 runs (16 atoms, 100 k-points): from 7 s (4 steps) to 36 s (7 steps) on 16 vCPUs, summing to 2.2 min."]}}